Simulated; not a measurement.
{"fragment": "Al(CH3CH(CH2)CH3)Cl", "formula": "AlC4H9Cl", "abbreviations": {"CH3CH(CH2)CH3": "isobutyl, C4H9"}, "face": "RuAl(100)", "about": "Part of a network of reactions for the thermal atomic layer deposition of RuAl on itself. The slab was cut from the crystal at rev-vdW-DF2's lattice (a = 2.993 Å), and is 8.8 Å thick, with its lowest 57% of atoms held and Al outermost. In rev-vdW-DF2 it had the lowest surface energy of 8 endings of 5 low-index faces that aren't polar, each in its smallest cell, at chemical potentials midway between those of the film's equilibria with its two neighbouring solids. In rev-vdW-DF2's tests of this slab with Cl, CO and an adatom, a finer k-mesh than the energies' moved an energy of adsorption by up to 0.02 eV (0.9%), a wider cell (where the site was the same) by 0.02 eV (0.9%), and more held layers by 0.02 eV (1.2%), where the percentages are of those energies' mean size.", "method": "Plane-wave PAW DFT. rev-vdW-DF2 made the structures and vibrations, from starts that learned potentials proposed, and r²SCAN+rVV10, optB88-vdW and RPBE are single points on those structures. optB88-vdW is close kin to rev-vdW-DF2, so their agreement shows little, and RPBE has no dispersion, so it binds large fragments too weakly. A star marks what is adsorbed. Each fragment is alone in its cell on a clean face, where a film that grows is crowded and rough. Energies are electronic, with no zero-point energy unless they say so. The slab is Al48Ru36, with its lowest 48 atoms held, in a cell of 1.07 nm² by 27.5 Å, with a dipole correction. Its k-mesh is 2×2 shifted for structures and 3×3 for energies, which are extrapolated from a Gaussian smearing of 0.2 eV. Each energy had a search for lower electronic states. rev-vdW-DF2's also tested for a magnet, and the other methods have spin only where it found one. Free molecules and solids were relaxed in rev-vdW-DF2 too, in cells and meshes of their own, and each method has one cutoff for them and the slab. Atoms count as bonded within 1.22 times the sum of their covalent radii plus 0.1 Å, and hollows of different stacking aren't told apart. Wavenumbers are with the slab held still, so by the reduced mass the stretch of a bond to one of its atoms is too low, by up to about half where that atom is much the lighter.", "search": "The learned potential PET-MAD relaxed 112 starts, which were made by docking it at random sites. It then tried 96 changes to the lowest. Another learned potential relaxed 144 more starts. DFT relaxed 5 of the proposed structures.", "known_errors": ["Against 9 binding energies of H, O and small molecules on Ru, Rh and Ir, derived from measurements, the mean absolute error was 0.33 eV (29% of the mean size) in rev-vdW-DF2, 0.49 (43%) in r²SCAN+rVV10, 0.33 (29%) in optB88-vdW and 0.29 (25%) in RPBE. In rev-vdW-DF2, all of them were too strong. RPBE's error is mostly that of NH₃ and two alkanes, which it binds too weakly or not at all. In rev-vdW-DF2, 7 differences between them of over 0.2 eV (0.61 on average) were 25% off, and 100% had the right sign. So rev-vdW-DF2 missed our pass mark (0.2 eV and 25%, with differences under 50% off and 85% right in sign). Trends between faces are barely tested. No measured case had a halogen, a precursor or a large ligand, or was on Mo or a compound.", "In all 26 whole reactions that were checked against tabulated enthalpies (of metal halides, carbonyls and RuO₄), all four methods put the way from the gaseous precursor to the film too far uphill, by a mean 1.6 to 1.9 eV a molecule (47% to 57% of the mean size). Their spread doesn't show this error, and how it's shared among the steps is unknown.", "A random 75 early fragments were searched again, about three times as hard and from another seed. In rev-vdW-DF2 that found a state over 0.1 eV lower (3% of a mean formation energy) in 6 of them, by at most 0.8 eV. The larger ones among them had had about 50 to 65 starts on PET-MAD, where later ones have 112."], "formation_energy_eV": {"reaction": "Al(solid) + 4 CH4(g) + HCl(g) → Al(CH3CH(CH2)CH3)Cl* + 4 H2(g)", "rev-vdW-DF2": 0.46, "r²SCAN+rVV10": 0.75, "optB88-vdW": 0.19, "RPBE": 1.88, "range": "1.69 eV, 206% of their mean size (0.56 eV without RPBE)", "signs": "agree"}, "in_rev-vdW-DF2": {"bonded": "Al to 4 Al and 1 Ru; Cl to 1 Al", "bonds_to_the_slab_Å": {"Al1–Ru(s)": [2.42], "Al1–Al(s)": [2.79, 2.88, 2.89, 2.95], "Cl15–Al(s)": [2.45]}, "own_bonds_Å": {"Al1–C2": 1.98, "C2–C5": 1.53, "C5–C7": 1.53, "C5–C11": 1.53, "Al1–Cl15": 2.32}, "bader_charge_e": 0.23, "bader_charges_e": {"Al1": 1.9, "C2": -0.67, "C5": 0.08, "C7": 0.02, "C11": 0.03, "Cl15": -0.9}, "work_function_eV": {"clean": 3.36, "with_it": 3.49}, "d_band_centre_of_the_bonded_atoms_when_clean_eV": -1.24, "largest_move_of_a_slab_atom_Å": 0.64, "wavenumbers_cm-1": "42 45 64 70 82 89 162 165 190 213 236 273 337 352 377 431 596 645 806 887 935 938 993 1041 1131 1161 1168 1271 1291 1344 1362 1386 1423 1434 1445 1447 2664 2892 2913 2927 2948 2972 2985 2991 2997", "poses_and_their_eV_above_it_on_the_structures_mesh": [["Al to 4 Al and 1 Ru; Cl to 1 Al", 0.0], ["Al to 4 Al and 1 Ru; Cl to 1 Al", 0.02]], "structure_Å": "Al1 0.00 0.00 1.80; C2 0.48 -1.03 3.42; H3 -0.04 -0.63 4.31; H4 1.56 -0.82 3.58; C5 0.27 -2.55 3.32; H6 0.52 -2.89 2.28; C7 -1.20 -2.92 3.55; H8 -1.37 -4.00 3.40; H9 -1.87 -2.37 2.87; H10 -1.49 -2.67 4.59; C11 1.20 -3.35 4.24; H12 1.01 -3.09 5.29; H13 1.04 -4.43 4.13; H14 2.25 -3.13 4.02; Cl15 -0.44 2.12 2.63; Ru(s) 0.00 -0.05 -0.62; Al(s) 0.45 -2.33 0.04; Al(s) -0.45 2.23 0.18; Al(s) 2.27 0.40 0.07; Al(s) -2.26 -0.52 0.08"}, "run_times": ["a search for a fragment's poses with the learned potential PET-MAD (99 atoms): 790 s on 16 vCPUs (Intel Xeon).", "relaxations with a learned potential, and not DFT (99 atoms): 35 s on one shared H100.", "rev-vdW-DF2 relaxation of a slab, 6 runs (84 to 99 atoms): 28 to 322 s each on 16 vCPUs (AMD EPYC, Intel Xeon).", "rev-vdW-DF2 single point on a slab, with a search for lower electronic states, 3 runs (84 to 99 atoms): 16 to 768 s each on 16 vCPUs (AMD EPYC, Intel Xeon).", "r²SCAN+rVV10 single point on a slab, with a search for lower electronic states, 2 runs (84 to 99 atoms): 105 to 271 s each on 16 vCPUs (AMD EPYC, Intel Xeon).", "optB88-vdW single point on a slab, with a search for lower electronic states, 2 runs (84 to 99 atoms): 30 to 270 s each on 16 vCPUs (AMD EPYC, Intel Xeon).", "RPBE single point on a slab, with a search for lower electronic states, 2 runs (84 to 99 atoms): 25 to 71 s each on 16 vCPUs (AMD EPYC, Intel Xeon).", "rev-vdW-DF2 force constants of an adsorbate by finite differences in the DFT code, 3 runs (99 atoms): 587 to 1,084 s each on 16 vCPUs (Intel Xeon)."]}